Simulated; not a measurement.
{"formula": "BaMo2O2(P2O7)2", "space_group": "P2_1/c", "property": "electric field gradients and quadrupole couplings", "method": {"name": "r²SCAN+U (U = 2.7 eV on Mo)", "program": "dft", "known_error": "In our tests on 74 crystals, none a known magnet or with a U, 83 quadrupole couplings lay typically 10% from the measured ones, but small ones can be far off, and in four salts with nearly degenerate d orbitals Fe's Mössbauer splittings were mostly 1.6 to 3 times too large."}, "notes": ["The gradients are for atoms at rest. Vzz is the tensor's principal value of largest size. A coupling is the size of eQVzz/h, for the isotope's tabulated quadrupole moment Q (Stone, IAEA, INDC(NDS)-0833, 2021). A site's number counts its element's sites in the structure's order.", "The gradients are those of the magnetic state, whose order, uneven filling of the orbitals or slight distortion can give a site a gradient or an asymmetry that the structure's symmetry forbids. Where it makes a site's atoms differ, the largest is given. An NQR line leaves out the hyperfine field of that order, which would split it.", "The remaining notes are on the crystal's structure and ground state.", "A real form can lie above another if it is made at high pressure or temperature. DFT can also misrank two forms, as r²SCAN puts rutile above anatase, and hcp Co above bcc.", "The gap in r²SCAN+U may be too narrow, but a U on Mo or W can also open a gap in a crystal that is really a metal.", "r²SCAN+U can choose the wrong magnetic order, or give one to a crystal that really has none.", "A U can give moments to a compound with one d electron that really has none, as it does the metal SrVO₃, and VO₂, whose ions really pair."], "caution": "Some of these results are doubtful; see the notes after them.", "values": {"sites": {"Ba": {"Vzz_1e21_V_per_m2": -18.8, "asymmetry": 0.92, "isotope": "137Ba", "quadrupole_coupling_size_MHz": 107, "highest_NQR_line_MHz": 60.7}, "Mo": {"Vzz_1e21_V_per_m2": 4.48, "asymmetry": 0.85, "isotope": "95Mo", "quadrupole_coupling_size_MHz": 2.38, "highest_NQR_line_MHz": 0.646}, "P1": {"Vzz_1e21_V_per_m2": 4.85, "asymmetry": 0.19}, "P2": {"Vzz_1e21_V_per_m2": -5.64, "asymmetry": 0.96}, "O1": {"Vzz_1e21_V_per_m2": 10.9, "asymmetry": 0.2, "Vzz_axis": "towards a neighbouring P", "isotope": "17O", "quadrupole_coupling_size_MHz": 6.78, "highest_NQR_line_MHz": 2.02}, "O2": {"Vzz_1e21_V_per_m2": 7.92, "asymmetry": 0.05, "Vzz_axis": "towards a neighbouring P", "isotope": "17O", "quadrupole_coupling_size_MHz": 4.9, "highest_NQR_line_MHz": 1.47}, "O3": {"Vzz_1e21_V_per_m2": 13.7, "asymmetry": 0.33, "Vzz_axis": "at 23° to its shortest bond (to P)", "isotope": "17O", "quadrupole_coupling_size_MHz": 8.5, "highest_NQR_line_MHz": 2.5}, "O4": {"Vzz_1e21_V_per_m2": 9.66, "asymmetry": 0.36, "Vzz_axis": "at 13° to its shortest bond (to P)", "isotope": "17O", "quadrupole_coupling_size_MHz": 5.98, "highest_NQR_line_MHz": 1.75}, "O5": {"Vzz_1e21_V_per_m2": 9.24, "asymmetry": 0.14, "Vzz_axis": "towards a neighbouring P", "isotope": "17O", "quadrupole_coupling_size_MHz": 5.72, "highest_NQR_line_MHz": 1.71}, "O6": {"Vzz_1e21_V_per_m2": -5.04, "asymmetry": 0.16, "Vzz_axis": "at 15° to its shortest bond (to Mo)", "isotope": "17O", "quadrupole_coupling_size_MHz": 3.12, "highest_NQR_line_MHz": 0.931}, "O7": {"Vzz_1e21_V_per_m2": 10.0, "asymmetry": 0.46, "Vzz_axis": "towards a neighbouring P", "isotope": "17O", "quadrupole_coupling_size_MHz": 6.19, "highest_NQR_line_MHz": 1.79}, "O8": {"Vzz_1e21_V_per_m2": 10.3, "asymmetry": 0.38, "Vzz_axis": "towards a neighbouring P", "isotope": "17O", "quadrupole_coupling_size_MHz": 6.38, "highest_NQR_line_MHz": 1.86}}}, "structure": {"cell": {"a": 6.482, "b": 12.419, "c": 9.184, "beta": 123.85}, "sites": [["Ba", "2a", 0, 0, 0], ["Mo", "4e", 0.4601, 0.1895, 0.6601], ["P", "4e", 0.1238, 0.6931, 0.9338], ["P", "4e", 0.3447, 0.5556, 0.2499], ["O", "4e", 0.1547, 0.211, 0.6627], ["O", "4e", 0.1802, 0.5297, 0.3086], ["O", "4e", 0.1824, 0.5863, 0.0459], ["O", "4e", 0.1884, 0.6719, 0.8001], ["O", "4e", 0.2753, 0.7165, 0.5594], ["O", "4e", 0.326, 0.1542, 0.4516], ["O", "4e", 0.4664, 0.1474, 0.1517], ["O", "4e", 0.4938, 0.5387, 0.7419]], "relaxed_in": "r²SCAN+U (U = 2.7 eV on Mo)", "starting_structure": "a measured one from the Crystallography Open Database"}, "ground_state": {"method": "r²SCAN+U", "program": "dft", "energy_above_hull_meV_per_atom": 6, "magnetic_order": "antiferromagnetic", "kind_of_order_is_decided_in_this_method": false}, "notes_on_the_results": {"notes": ["By Löwdin's projections, O1's p orbital along the axis of Vzz holds 1.53 electrons, and the two across it 1.78 each on average; O3's p orbital along the axis of Vzz holds 1.48 electrons, and the two across it 1.81 each on average; O8's p orbital along the axis of Vzz holds 1.53 electrons, and the two across it 1.77 each on average. These counts move charge from anions to cations, so they compare only between sites with like neighbours, and to about 0.03 electron. In our tests such counts followed large changes of a gradient, but not always those of about 10%.", "Where the asymmetry is near 1, Vzz's sign and axis say little.", "The remaining notes are on the crystal's structure and ground state.", "The crystal lies 6 meV per atom above another structure of this formula, one from the Materials Project in space group P2_1/c too but with its atoms arranged differently.", "The magnetic order is undecided, since the lowest states are too close to rank with confidence.", "The gap depends on the order: in r²SCAN+U and on the same k-points, another state, with a net moment of 1.0 μB per formula unit, has a gap that is 0.06 eV narrower.", "The electrons with a U may settle in several states, and this is the lowest that a search found in this cell."]}, "run_times": {"this_property": ["r²SCAN+U single point with electric field gradients (46 atoms, 60 k-points, spin-polarised): 2.4 min on 16 vCPUs (AMD EPYC).", "r²SCAN+U single point (46 atoms, 60 k-points, spin-polarised): 2.9 min on 16 vCPUs (AMD EPYC).", "Together these used 84 vCPU-minutes."]}}